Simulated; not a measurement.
{"formula": "LiAcPuO6", "space_group": "P312", "property": "Bader charges", "method": {"name": "r²SCAN, with Bader's analysis of the density", "program": "our DFT code", "known_error": "In our tests on over 100 crystals, our DFT code's and VASP's mean charges of an element differed by 0.01 e in the median, and by about 0.3 e at most, in perchlorates, where our DFT code's match a calculation with all the electrons."}, "notes": ["A Bader charge is not an oxidation state: in a salt it's usually smaller, and in an alloy it also counts how the atoms share the space.", "Our own script averages the atoms' charges, and gives any maximum of the density on a bond between two like atoms of a non-metal or metalloid to those atoms.", "The values leave out spin–orbit coupling.", "The remaining notes are on the crystal's structure and ground state.", "The ground state's two gaps alone don't show whether spin–orbit coupling has inverted the bands.", "Where empty 5f levels set the gap, that in r²SCAN can be far narrower than a hybrid functional's, and we haven't tested it against measurement.", "With spin–orbit coupling a gap in r²SCAN is usually too narrow, unless the bands are inverted, so it needn't be nearer the real one than the gap without."], "values": {"mean_charges_e": {"Li": 0.91, "Ac": 2.42, "Pu": 2.82, "O": -1.02}, "mean_basin_volumes_Å3": {"Li": 3.0, "Ac": 22.8, "Pu": 12.3, "O": 15.7}}, "structure": {"cell": {"a": 5.34, "c": 5.359}, "sites": [["Li", "1a", 0, 0, 0], ["Ac", "1d", "1/3", "2/3", 0.5], ["Pu", "1e", "2/3", "1/3", 0], ["O", "6l", 0.3548, 0.0474, 0.2093]], "relaxed_in": "r²SCAN", "starting_structure": "a calculated one from the Alexandria database"}, "ground_state": {"method": "r²SCAN", "program": "our DFT code", "energy_above_hull_meV_per_atom": 138, "magnetic_order": "none"}, "run_times": {"this_property": ["Our DFT code, r²SCAN single point with Bader charges (9 atoms, 7×7×7 k-mesh): 25 s on 4 vCPUs (Intel Xeon)."]}}